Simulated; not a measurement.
{"formula": "Sr6Nb7O21", "space_group": "R-3", "property": "surface energy and work function", "of": {"face": "(1 1 -2 0)", "terminations": ["O (out of SrNbO), with half a plane of O at 0.53 Å, SrNb (out of SrNbO) at 1.10 Å and O at 1.52 Å beneath it as cut", "O (out of SrNbO), with half a plane of O at 0.53 Å, SrNb (out of SrNbO) at 1.10 Å and O at 1.53 Å beneath it as cut"]}, "method": {"name": "r²SCAN on a slab", "program": "dft", "known_error": "In our r²SCAN tests, work functions were 0.2 eV too low on average and up to 0.7 (37 faces of 16 crystals), and five elements' mean surface energies within 21% of measurement; compounds' are untested."}, "notes": ["The surface stress is rough: in our test on one face of a metal, it went from 0.8 to 1.9 N/m with the mesh and the thickness.", "The cut isn't flat, but goes round some atoms.", "The cut breaks 26.5 Sr–O (2.79 to 2.88 Å) and 9.9 Nb–O (2.02 Å) bonds per nm², for the two new faces together.", "The slab's two sides differ, so its energy and stress are their means, and any pair of numbers is in the order of the terminations.", "The slab is bare and stoichiometric. A learned potential (PET-OMat) chose its cut and starting positions, from which r²SCAN relaxed it, with its middle held. A reconstruction may have been missed, and no other thickness was tried."], "caution": "Some of these results are doubtful; see the notes after them.", "structure": {"cell": {"a": 15.024, "c": 6.953}, "sites": [["Sr", "18f", 0.0463, 0.2347, 0.1708], ["Nb", "3a", 0, 0, 0], ["Nb", "18f", 0.0471, 0.2364, 0.6667], ["O", "9d", 0.5, 0, 0.5], ["O", "18f", 0.0255, 0.1224, 0.8411], ["O", "18f", 0.0247, 0.6205, 0.8292], ["O", "18f", 0.0745, 0.8533, 0.4977]], "relaxed_in": "r²SCAN", "starting_structure": "a calculated one from the Materials Project", "slab": {"atoms": 68, "thickness_A": 15.0, "surface_cell": {"a": 6.95, "b": 8.98, "gamma": 75.0}}}, "values": {"mean_surface_energy_J_per_m2": 1.54, "work_function_eV": [2.73, 2.71], "mean_tensile_surface_stress_averaged_over_directions_N_per_m": 0.9, "outer_atoms_move_out_from_slab_middle_A": [{"O": -0.42}, {"O": 0.1}]}, "ground_state": {"method": "r²SCAN", "program": "dft", "energy_above_hull_meV_per_atom": 4, "magnetic_order": "none"}, "notes_on_the_results": {"notes": ["Relaxing moves O atoms by up to 1.5 Å, so the values are of a face that has rearranged, and may no longer end as it was cut.", "Another cut of this face gives 1.45 J/m², as the mean of its two sides.", "The remaining notes are on the crystal's structure and ground state.", "The ground state's Fermi level lies about 0.9 eV above a gap of about 2.7 eV, with 5 electrons between them for every 34 atoms."]}, "run_times": {"this_property": ["The learned potential PET-OMat, first guess at the structure, which DFT may not use (34 atoms): 8 s on 4 vCPUs (Intel Xeon).", "The learned potential PET-OMat, screening and relaxations of candidate slabs, 4 runs: from 94 s (at most 112 atoms, 1 face) to 13 min (at most 200 atoms, 9 faces) on 16 vCPUs, summing to 20 min.", "r²SCAN relaxation in a fixed cell (102 atoms, 15 k-points, cell with vacuum, 6 steps): 10 s on one H100 GPU.", "r²SCAN single point, 2 runs: 2.0 min (34 atoms, 595 k-points) and 5.9 min (102 atoms, 35 k-points, cell with vacuum) on 16 vCPUs (AMD EPYC).", "r²SCAN single point (34 atoms, 539 k-points): 4.8 min on 4 vCPUs (AMD EPYC).", "r²SCAN relaxation in a fixed cell, 4 runs (68 atoms, cell with vacuum): from 5.0 min (30 k-points, 8 steps) to 19 min (25 k-points, 20 steps) on 16 vCPUs (Intel Xeon), summing to 41 min.", "r²SCAN single point, 5 runs: from 89 s (34 atoms, 504 k-points) to 6.0 min (68 atoms, 56 k-points, cell with vacuum) on 16 vCPUs, summing to 21 min.", "Together these used 24 vCPU-hours and 10 s of an H100.", "These runs were for 5 cuts of its faces together."]}}